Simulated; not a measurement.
{"film": "amorphous Ta₃N₅", "gas": "HCl", "bond": "Ta–N", "reaction": "Ta–N + HCl → Ta–Cl + H–N", "method": "Plane-wave PAW DFT in VASP 6.6.1, at Γ, in fixed periodic cells with one molecule and no spin. The learned potential PET-MAD, with D3(BJ), proposed paths from each bond's roomiest sides, chose the bonds that DFT repeats, and chose the optimiser's steps. r²SCAN+rVV10 converged every minimum and saddle on its own forces at 400 eV, and relaxed down both sides of each saddle. Vibrations, and the energies that an outcome or a doubt quotes, are also at those settings. The other energies are single points at those structures, at 600 eV and with harder PAW datasets for most non-metals, in r²SCAN+rVV10, r²SCAN, rev-vdW-DF2 and PBE0-D3(BJ), of which the last three may prefer other structures. The top and the products were also tried as a triplet and with opposed spins, in r²SCAN+rVV10.", "cells": "The film is modelled by 5 periodic cells, with no surface, which were chosen from 8 for a low energy and a wide gap. They were quenched from the melt, with springs to keep hot anions from pairing: 3 by the learned potential NEP89, under 1 GPa, at a median of about 40 K/ps and 2 by the learned potential PET-MAD-S 1.6 at a median of about 300 K/ps. The learned potential PET-MAD-S 1.6 then annealed each briefly and kept whichever of 230 or more local disturbances lowered it, and r²SCAN+rVV10 relaxed it to zero stress. This record uses 3 of them, with their atoms relaxed again in VASP.", "atoms_in_a_cell": {"N": 70, "Ta": 42}, "check_against_measurements": "These reactions missed our check against the literature, which is thin, and covers only H₂O and H₂ at Si–O, Ge–O, Si–Si and Si–N. With zero-point energies, r²SCAN+rVV10's lowest energies of reaction were 0.5 to 1.6 eV under four measured enthalpies, in silica, a sodium silicate and amorphous silicon, with one sign right. That mean error of 1.1 eV, or 530% of their size, misses both our first mark of 35% and the looser 0.3 eV that replaced it. Looking afterwards, we found each measured value between our lowest and typical ones, so these quickly made cells' most strained bonds are probably weaker than those that such measurements see. Only two of three measured orders were right, as H₂ came out harder to free from silicon than from its nitride. Two barriers met their mark of 25% on average, which says little: H₂'s release from silicon was 36% too high, and SiO₂'s typical barrier for H₂O matched a value that a model only extrapolates from the growth of cracks.", "known_errors": "In 14 such reactions of small molecules, all four functionals put the top too low against CCSD(T), by 0.16 to 0.23 eV on average (12 to 18%). So their agreement doesn't bound the error, and a rate may be 10³ to 10⁴ times too high at 25 °C, though tunnelling would raise the true one. Their energies of reaction were 0.03 to 0.05 eV off (4 to 8%). At 26 bonds in films, none of them a sulphide or selenide, our second DFT code agreed in r²SCAN+rVV10 to about 0.01 eV (1 to 2%). So did a 2×2×2 mesh, but for In₂O₃ and silicon's Si–Si, where it was 0.05 to 0.08 eV higher (3 to 13%). The search can miss the molecule's lowest pose near a bond, which leaves a barrier too low. The rest is by the learned potential. In a cell twice as wide, tops moved by 0.05 eV on average (3%) and products by 0.08 eV (13%), mostly down. The choice of random bonds leaves a typical value unsure by about 0.2 eV (11% of a top, and 27% of an energy of reaction), and a lowest value depends on these cells' few most strained bonds. The search is less sure in a film with a metal. In three of six such cases, twice the effort found a top or products 0.3 to 0.4 eV lower (about half the lowest values' mean size). It moved medians by up to 0.4 eV (45% of their mean size) for H₂O, and by up to 1.9 eV (160%) for HBr in Al₂O₃, so a large molecule's typical values in a dense film mean little.", "definitions": "The molecule H–Y splits across one of the film's bonds M–X, to give M–Y and X–H. Here M is Ta, X is N, and Y is the molecule's Cl. At a metal, Y usually ends among several cations, of which M is only one and needn't be the nearest, so a film's different bonds can give much the same products. Energies over the free gas include the strain of making room in a cell of fixed volume, which a surface would spare, and which can outweigh the bonds' own energies in a dense film or for a large molecule. The molecule reacts alone, inside the film. A second molecule, a surface, a charge or a radical can lower the barrier greatly. Other reactions, as where H goes to an atom that isn't bonded to M, weren't searched, and may be easier or end lower. These products too may lie lower once they have moved further apart. The top is the path's highest saddle, and the barrier counts from the lowest minimum found before it, which is usually the intact molecule near the bond or bound to M. Its way through the film to that minimum isn't included, and may be the slower step. The potential also proposed other forms of the molecule and of the products near the path's two ends, and the ways between those and the path weren't followed. The energy of reaction is that of the products' lowest form found. Where the film relaxed lower once the gas was taken away, energies count from that. Rates are for one bond, by harmonic transition-state theory, with no tunnelling or back reaction. Only the molecule, M, X and X's own H vibrate, none more softly than 60 cm⁻¹. A prefactor goes with the barrier as given, and so holds the zero-point term. The rate at 1 bar is the rate once there times the chance that a molecule is there, in equilibrium with an ideal gas, and free energies have each gas at 1 bar. The film needn't last at these temperatures.", "search": "The cells have 718 such bonds. The potential searched 24 at random, and 24 more whose tops or products were their cell's lowest in a quicker look at the rest. At the random ones it found the molecule splitting at another bond first at 8, the molecule falling apart once it was put there at 8, products that didn't last at 6 and no path at 2. Those counts aren't DFT's.", "summary_eV": {"the lowest top over the free gas": {"note": "Of the 8 bonds studied, the molecule splits at another bond first at 5 and falls apart with no barrier once it's put there at 3. The lowest start with no barrier lies about 1.1 eV over the free gas, in r²SCAN+rVV10. By the potential, the molecule splits at another bond first at 8 of 24 random bonds, so it may have easier ways to react."}, "the barrier at the bond with the lowest top": {"note": "Of the 8 bonds studied, the molecule splits at another bond first at 5 and falls apart with no barrier once it's put there at 3. By the potential, the molecule splits at another bond first at 8 of 24 random bonds, so it may have easier ways to react."}, "the lowest energy of reaction": {"r²SCAN+rVV10": -1.15, "r²SCAN": -0.69, "rev-vdW-DF2": -1.08, "PBE0-D3(BJ)": -1.27, "note": "M and X stay bonded."}, "a typical top over the free gas": {"note": "Of the 3 typical bonds studied, the molecule splits at another bond first at 3."}, "a typical barrier": {"note": "None is given at a metal, where it would mostly measure dragging a bound molecule from another cation to a crowded bond."}, "a typical energy of reaction": {"r²SCAN+rVV10": 1.57, "r²SCAN": 1.97, "rev-vdW-DF2": 1.68, "PBE0-D3(BJ)": 1.12, "note": "It's over 3 bonds. The potential found a path of this reaction's own at only 8 of 24 random bonds. M and X stay bonded at 3 of them."}}, "methods_agree_on": {"the sign of the lowest energy of reaction": true, "the sign of a typical energy of reaction": true, "the order of their energies of reaction": true}, "bonds": [{"cell": 1, "atoms_M_and_X": [89, 29], "chosen_for": "being typical", "outcome": "By the potential, the molecule splits at another bond first, so only these products are given, as DFT relaxed them from the potential's. M and X stay bonded in the products.", "over_the_free_gas_and_the_bare_film_eV": {"products": {"r²SCAN+rVV10": 1.91, "r²SCAN": 2.31, "rev-vdW-DF2": 1.95, "PBE0-D3(BJ)": 1.57}}, "r²SCAN+rVV10": {"zero-point_energies_to_add_eV": {"products": 0.18}, "bare_film": {"M's_neighbours_Å": "N 1.93, N 1.99, N 2.05, N 2.06, N 2.12", "X's_neighbours_Å": "Ta 2.06, Ta 2.12, Ta 2.13, Ta 2.31", "angles_at_X_from_M_degrees": [100, 112, 134], "distances_Å": {"M–X": 2.06}, "Bader_charges": {"M": 2.57, "X": -1.61}, "gap_at_Γ_eV": {"r²SCAN+rVV10": 1.72, "PBE0-D3(BJ)": 3.08}}, "products": {"distances_Å": {"M–X": 2.09, "M–Y": 2.81, "Y–H": 4.79, "X–H": 1.04}, "Bader_charges": {"M": 2.58, "X": -1.52, "Y": -0.7, "H": 0.39}, "Y's_neighbours_Å": "Ta 2.45, Ta 2.54, Ta 2.81, Ta 2.81, Ta 2.89, Ta 3.05", "other_bonds_changed": {"made": {"Ta–Cl(Y)": 4}, "parted": {"N(X)–Ta": 1}}, "gap_at_Γ_eV": {"r²SCAN+rVV10": 1.7, "PBE0-D3(BJ)": 3.07}}, "atoms_about_M_in_the_products_Å": "Ta(M) 0.00 0.00 0.00; N 1.89 -0.49 0.00; N -0.21 1.52 -1.26; N 0.57 1.04 1.67; N(X) -0.17 -1.70 -1.21; N -1.32 -1.23 1.14; H(H) 0.72 -1.62 -1.74; Cl(Y) -2.58 0.92 0.62; Ta -0.66 2.51 2.09; Ta -2.89 -1.83 0.16; N -2.87 -0.94 -1.70; Ta 3.20 -0.50 -1.48; N -0.53 -0.13 -3.59; Ta -1.50 -1.63 -2.90; Ta -2.33 -0.37 2.79; N 1.56 -3.50 0.22; N -1.87 3.44 0.65; Ta 0.18 -3.82 -1.14; N -1.94 1.50 3.24; N -2.85 2.10 -2.00; N 2.30 -1.70 -2.95; Ta 1.36 -0.42 -4.19; N -0.64 -3.44 -2.95; N -4.10 -1.31 1.62; Ta -3.62 2.99 -0.19; N -4.99 1.44 -0.60", "rates": {"25 °C": {"free_energy_of_reaction_eV": 2.54}, "400 °C": {"free_energy_of_reaction_eV": 3.18}, "900 °C": {"free_energy_of_reaction_eV": 4.0}}}}, {"cell": 1, "atoms_M_and_X": [97, 43], "chosen_for": "a low top", "outcome": "Once put beside the bond, the molecule falls apart with no barrier. It was let go from a structure that the potential had relaxed with the molecule held together, which is no minimum, and which r²SCAN+rVV10 at 400 eV puts about 1.3 eV over the free gas. M and X stay bonded in the products.", "over_the_free_gas_and_the_bare_film_eV": {"products": {"r²SCAN+rVV10": -0.04, "r²SCAN": 0.38, "rev-vdW-DF2": 0.08, "PBE0-D3(BJ)": -0.34}}, "r²SCAN+rVV10": {"zero-point_energies_to_add_eV": {"products": 0.18}, "bare_film": {"M's_neighbours_Å": "N 1.96, N 1.97, N 2.03, N 2.07, N 2.07", "X's_neighbours_Å": "Ta 1.97, Ta 2.03, Ta 2.08", "angles_at_X_from_M_degrees": [100, 135], "distances_Å": {"M–X": 1.97}, "Bader_charges": {"M": 2.56, "X": -1.49}, "gap_at_Γ_eV": {"r²SCAN+rVV10": 1.72, "PBE0-D3(BJ)": 3.08}}, "products": {"distances_Å": {"M–X": 2.21, "M–Y": 2.58, "Y–H": 2.09, "X–H": 1.03}, "Bader_charges": {"M": 2.59, "X": -1.51, "Y": -0.59, "H": 0.46}, "Y's_neighbours_Å": "Ta 2.48, Ta 2.58", "other_bonds_changed": {"made": {"N–Ta": 2, "Ta–Cl(Y)": 1}, "parted": {"N–Ta": 1}}, "gap_at_Γ_eV": {"r²SCAN+rVV10": 1.26, "PBE0-D3(BJ)": 2.6}}, "atoms_about_M_in_the_products_Å": "Ta(M) 0.00 0.00 0.00; N -0.86 -1.75 0.18; N -0.50 0.16 -1.94; N 1.74 -0.67 -0.87; N 1.29 0.33 1.60; N(X) -0.89 2.01 -0.16; Cl(Y) -2.16 0.39 1.36; H(H) -1.87 2.07 0.16; Ta -0.80 2.21 -2.22; N 1.23 2.95 -1.35; N -0.67 -1.30 3.31; Ta 0.05 3.72 0.38; Ta -2.48 -1.94 2.16; N -1.32 3.85 1.88; N -1.94 3.90 -2.03; N -3.40 -0.73 3.35; N -4.35 2.70 0.02", "rates": {"25 °C": {"free_energy_of_reaction_eV": 0.59}, "400 °C": {"free_energy_of_reaction_eV": 1.21}, "900 °C": {"free_energy_of_reaction_eV": 2.01}}}}, {"cell": 1, "atoms_M_and_X": [106, 69], "chosen_for": "low products", "outcome": "Once put beside the bond, the molecule falls apart with no barrier. It was let go from a structure that the potential had relaxed with the molecule held together, which is no minimum, and which r²SCAN+rVV10 at 400 eV puts about 1.6 eV over the free gas. M and X stay bonded in the products.", "over_the_free_gas_and_the_bare_film_eV": {"products": {"r²SCAN+rVV10": -1.15, "r²SCAN": -0.69, "rev-vdW-DF2": -1.08, "PBE0-D3(BJ)": -1.27}}, "r²SCAN+rVV10": {"zero-point_energies_to_add_eV": {"products": 0.15}, "bare_film": {"M's_neighbours_Å": "N 1.94, N 1.95, N 2.04, N 2.11, N 2.12", "X's_neighbours_Å": "Ta 1.94, Ta 2.07, Ta 2.10", "angles_at_X_from_M_degrees": [100, 102], "distances_Å": {"M–X": 1.94}, "Bader_charges": {"M": 2.56, "X": -1.41}, "gap_at_Γ_eV": {"r²SCAN+rVV10": 1.72, "PBE0-D3(BJ)": 3.08}}, "products": {"distances_Å": {"M–X": 2.05, "M–Y": 3.06, "Y–H": 2.98, "X–H": 1.02}, "Bader_charges": {"M": 2.62, "X": -1.48, "Y": -0.7, "H": 0.46}, "Y's_neighbours_Å": "Ta 2.71, Ta 2.79, Ta 2.84, Ta 3.06, Ta 3.10", "other_bonds_changed": {"made": {"Ta–Cl(Y)": 3}}, "gap_at_Γ_eV": {"r²SCAN+rVV10": 1.69, "PBE0-D3(BJ)": 3.04}}, "atoms_about_M_in_the_products_Å": "Ta(M) 0.00 0.00 0.00; N -0.13 -1.68 1.04; N -0.51 0.37 -1.88; N(X) 1.56 0.28 1.29; N -0.61 1.99 0.17; N 1.66 -0.87 -1.11; N -2.43 -0.09 0.66; H(H) 1.76 1.19 1.71; Cl(Y) -0.98 0.72 2.81; Ta 3.22 -0.50 0.16; Ta 1.26 -1.42 2.68; Ta -1.93 -1.83 1.99; Ta -2.73 1.94 1.15; N 1.92 3.18 1.03; N 3.11 -1.56 1.95; N 4.08 1.28 0.39; N 1.13 -0.49 4.44; N 1.74 2.26 4.04; Ta 2.43 3.59 2.98; Ta 0.50 1.27 5.12; N -1.21 2.46 4.97", "rates": {"25 °C": {"free_energy_of_reaction_eV": -0.55}, "400 °C": {"free_energy_of_reaction_eV": 0.06}, "900 °C": {"free_energy_of_reaction_eV": 0.83}}}}, {"cell": 1, "atoms_M_and_X": [110, 39], "chosen_for": "a low top", "outcome": "By DFT, the molecule splits at another bond first, so only these products are given, as DFT relaxed them from the potential's. M and X stay bonded in the products.", "over_the_free_gas_and_the_bare_film_eV": {"products": {"r²SCAN+rVV10": -0.2, "r²SCAN": 0.21, "rev-vdW-DF2": -0.06, "PBE0-D3(BJ)": -0.5}}, "r²SCAN+rVV10": {"zero-point_energies_to_add_eV": {"products": 0.16}, "bare_film": {"M's_neighbours_Å": "N 2.00, N 2.00, N 2.00, N 2.01, N 2.05", "X's_neighbours_Å": "Ta 1.96, Ta 2.00, Ta 2.02", "angles_at_X_from_M_degrees": [113, 137], "distances_Å": {"M–X": 2.0}, "Bader_charges": {"M": 2.56, "X": -1.53}, "gap_at_Γ_eV": {"r²SCAN+rVV10": 1.72, "PBE0-D3(BJ)": 3.08}}, "products": {"distances_Å": {"M–X": 2.19, "M–Y": 2.83, "Y–H": 2.78, "X–H": 1.05}, "Bader_charges": {"M": 2.56, "X": -1.56, "Y": -0.64, "H": 0.46}, "Y's_neighbours_Å": "Ta 2.48, Ta 2.59, Ta 2.83", "other_bonds_changed": {"made": {"Ta–Cl(Y)": 2}}, "gap_at_Γ_eV": {"r²SCAN+rVV10": 1.68, "PBE0-D3(BJ)": 3.04}}, "atoms_about_M_in_the_products_Å": "Ta(M) 0.00 0.00 0.00; N 0.68 -1.26 1.32; N -1.84 0.46 0.57; N 1.02 1.28 1.14; N -0.39 -1.59 -1.21; N(X) 0.66 1.27 -1.66; H(H) 0.58 0.64 -2.50; Cl(Y) 2.26 -1.17 -1.23; Ta 0.82 -2.93 0.02; Ta -0.52 2.88 -1.87; Ta -0.71 -1.73 -3.15; N 3.13 2.21 -0.25; Ta 2.54 2.17 -2.23; N 0.56 -0.55 -4.02; Ta 4.22 0.12 -0.43; N 1.63 -3.84 -1.58; N 3.79 0.73 -2.39; N 1.70 2.15 -4.06; N 4.96 -1.65 -0.29; Ta 1.23 0.63 -5.28", "rates": {"25 °C": {"free_energy_of_reaction_eV": 0.41}, "400 °C": {"free_energy_of_reaction_eV": 1.04}, "900 °C": {"free_energy_of_reaction_eV": 1.85}}}}, {"cell": 2, "atoms_M_and_X": [94, 47], "chosen_for": "a low top", "outcome": "Once put beside the bond, the molecule falls apart with no barrier. It was let go from a structure that the potential had relaxed with the molecule held together, which is no minimum, and which r²SCAN+rVV10 at 400 eV puts about 1.1 eV over the free gas. The products' lowest form is 0.17 eV under the path's own end. M and X stay bonded in the products.", "over_the_free_gas_and_the_bare_film_eV": {"products": {"r²SCAN+rVV10": 0.09, "r²SCAN": 0.55, "rev-vdW-DF2": 0.1, "PBE0-D3(BJ)": -0.11}}, "r²SCAN+rVV10": {"zero-point_energies_to_add_eV": {"products": 0.16}, "bare_film": {"M's_neighbours_Å": "N 1.92, N 1.92, N 2.03, N 2.07, N 2.10", "X's_neighbours_Å": "Ta 1.92, Ta 1.95, Ta 2.09", "angles_at_X_from_M_degrees": [104, 141], "distances_Å": {"M–X": 1.92}, "Bader_charges": {"M": 2.53, "X": -1.51}, "gap_at_Γ_eV": {"r²SCAN+rVV10": 1.62, "PBE0-D3(BJ)": 2.97}}, "products": {"distances_Å": {"M–X": 2.02, "M–Y": 2.62, "Y–H": 3.82, "X–H": 1.03}, "Bader_charges": {"M": 2.55, "X": -1.54, "Y": -0.64, "H": 0.44}, "Y's_neighbours_Å": "Ta 2.59, Ta 2.62, Ta 3.11", "other_bonds_changed": {"made": {"N–Ta": 1, "Ta–Cl(Y)": 1}}, "gap_at_Γ_eV": {"r²SCAN+rVV10": 1.66, "PBE0-D3(BJ)": 3.03}}, "atoms_about_M_in_the_products_Å": "Ta(M) 0.00 0.00 0.00; N 0.20 1.97 0.09; N -0.70 0.13 -1.87; N(X) 0.58 -1.64 1.03; N 1.98 -0.13 -0.54; N -2.07 -0.21 0.35; H(H) 0.21 -2.41 0.45; Cl(Y) -0.08 0.81 2.50; Ta -2.38 1.23 -1.19; Ta 2.16 2.00 -0.33; Ta 2.75 -1.78 0.58; Ta -2.53 -1.96 1.33; N -1.71 -3.04 -0.33; Ta -0.99 3.03 1.52; Ta 0.35 -2.23 3.03; N -1.59 -1.61 3.10; N 2.25 -3.44 -0.34; N -0.16 -3.88 2.13; N 2.53 -2.68 2.51; N 1.69 -0.68 4.35; N -0.56 3.45 3.35; Ta -1.42 -4.77 0.72", "rates": {"25 °C": {"free_energy_of_reaction_eV": 0.7}, "400 °C": {"free_energy_of_reaction_eV": 1.31}, "900 °C": {"free_energy_of_reaction_eV": 2.1}}}}, {"cell": 2, "atoms_M_and_X": [95, 13], "chosen_for": "a low top", "outcome": "By DFT, the molecule splits at another bond first, so only these products are given, as DFT relaxed them from the potential's. M and X stay bonded in the products.", "over_the_free_gas_and_the_bare_film_eV": {"products": {"r²SCAN+rVV10": 0.11, "r²SCAN": 0.57, "rev-vdW-DF2": 0.11, "PBE0-D3(BJ)": -0.08}}, "r²SCAN+rVV10": {"zero-point_energies_to_add_eV": {"products": 0.16}, "bare_film": {"M's_neighbours_Å": "N 1.89, N 1.91, N 2.09, N 2.10, N 2.16", "X's_neighbours_Å": "Ta 1.89, Ta 2.06, Ta 2.14", "angles_at_X_from_M_degrees": [93, 172], "distances_Å": {"M–X": 1.89}, "Bader_charges": {"M": 2.54, "X": -1.45}, "gap_at_Γ_eV": {"r²SCAN+rVV10": 1.62, "PBE0-D3(BJ)": 2.97}}, "products": {"distances_Å": {"M–X": 2.02, "M–Y": 2.45, "Y–H": 3.28, "X–H": 1.04}, "Bader_charges": {"M": 2.56, "X": -1.48, "Y": -0.6, "H": 0.46}, "Y's_neighbours_Å": "Ta 2.45, Ta 2.65", "other_bonds_changed": {"made": {"N–Ta": 1, "Ta–Cl(Y)": 1}}, "gap_at_Γ_eV": {"r²SCAN+rVV10": 1.67, "PBE0-D3(BJ)": 3.04}}, "atoms_about_M_in_the_products_Å": "Ta(M) 0.00 0.00 0.00; N 1.01 1.59 -0.49; N(X) 0.19 0.50 1.95; N -1.69 -0.67 -0.93; N 1.23 -1.01 -1.37; N -1.53 1.58 0.00; H(H) -0.83 0.59 2.12; Cl(Y) 0.87 -2.02 1.08; Ta 1.21 2.35 1.48; N -2.09 -1.88 1.96; Ta 1.05 -3.00 -1.38; Ta -2.40 2.83 1.39; N -0.61 2.99 2.56; N -2.97 0.98 2.53; Ta 0.75 0.55 4.06; N 2.05 1.84 3.26; N -1.17 0.00 4.33; N 1.78 -4.37 -0.20; N -0.57 -4.58 1.62; Ta -2.16 1.84 4.43", "rates": {"25 °C": {"free_energy_of_reaction_eV": 0.73}, "400 °C": {"free_energy_of_reaction_eV": 1.35}, "900 °C": {"free_energy_of_reaction_eV": 2.15}}}}, {"cell": 2, "atoms_M_and_X": [105, 36], "chosen_for": "being typical", "outcome": "By the potential, the molecule splits at another bond first, so only these products are given, as DFT relaxed them from the potential's. M and X stay bonded in the products.", "over_the_free_gas_and_the_bare_film_eV": {"products": {"r²SCAN+rVV10": 1.35, "r²SCAN": 1.74, "rev-vdW-DF2": 1.53, "PBE0-D3(BJ)": 0.82}}, "r²SCAN+rVV10": {"zero-point_energies_to_add_eV": {"products": 0.15}, "bare_film": {"M's_neighbours_Å": "N 1.94, N 1.97, N 2.04, N 2.07, N 2.14", "X's_neighbours_Å": "Ta 2.04, Ta 2.11, Ta 2.18, Ta 2.25", "angles_at_X_from_M_degrees": [97, 98, 140], "distances_Å": {"M–X": 2.04}, "Bader_charges": {"M": 2.53, "X": -1.6}, "gap_at_Γ_eV": {"r²SCAN+rVV10": 1.62, "PBE0-D3(BJ)": 2.97}}, "products": {"distances_Å": {"M–X": 2.1, "M–Y": 2.5, "Y–H": 3.67, "X–H": 1.05}, "Bader_charges": {"M": 2.56, "X": -1.6, "Y": -0.64, "H": 0.47}, "Y's_neighbours_Å": "Ta 2.48, Ta 2.50, Ta 2.80", "other_bonds_changed": {"made": {"N–Ta": 1, "Ta–Cl(Y)": 2}, "parted": {"N–Ta": 1}}, "gap_at_Γ_eV": {"r²SCAN+rVV10": 1.56, "PBE0-D3(BJ)": 2.94}}, "atoms_about_M_in_the_products_Å": "Ta(M) 0.00 0.00 0.00; N -1.00 0.59 -1.51; N 1.15 -1.23 -1.01; N -1.20 -1.25 1.08; N(X) 1.21 1.60 -0.61; N 0.78 0.35 1.96; Cl(Y) -1.66 1.70 0.79; H(H) 1.95 1.72 0.12; Ta 2.66 0.30 -1.74; Ta 0.08 2.19 -2.35; N 3.23 -0.16 0.10; Ta 1.15 2.05 2.91; N 2.84 2.50 1.48; N 0.45 3.69 1.66; Ta 3.65 0.08 1.92; N -3.58 0.69 2.08; N 2.30 1.65 -3.28; Ta 1.82 3.95 0.08; Ta -3.21 3.00 -1.14; Ta -1.54 3.66 2.31; N 1.64 3.89 -1.90; N 4.23 1.76 -1.39; N -2.32 4.19 0.40", "rates": {"25 °C": {"free_energy_of_reaction_eV": 1.96}, "400 °C": {"free_energy_of_reaction_eV": 2.59}, "900 °C": {"free_energy_of_reaction_eV": 3.41}}}}, {"cell": 2, "atoms_M_and_X": [112, 51], "chosen_for": "being typical", "outcome": "By the potential, the molecule splits at another bond first, so only these products are given, as DFT relaxed them from the potential's. M and X stay bonded in the products.", "over_the_free_gas_and_the_bare_film_eV": {"products": {"r²SCAN+rVV10": 1.46, "r²SCAN": 1.87, "rev-vdW-DF2": 1.56, "PBE0-D3(BJ)": 0.98}}, "r²SCAN+rVV10": {"zero-point_energies_to_add_eV": {"products": 0.16}, "bare_film": {"M's_neighbours_Å": "N 1.95, N 1.95, N 2.12, N 2.13, N 2.18, N 2.29", "X's_neighbours_Å": "Ta 1.95, Ta 2.12, Ta 2.43, Ta 2.49", "angles_at_X_from_M_degrees": [88, 99, 171], "distances_Å": {"M–X": 2.12}, "Bader_charges": {"M": 2.62, "X": -1.54}, "gap_at_Γ_eV": {"r²SCAN+rVV10": 1.62, "PBE0-D3(BJ)": 2.97}}, "products": {"distances_Å": {"M–X": 2.37, "M–Y": 2.42, "Y–H": 3.53, "X–H": 1.03}, "Bader_charges": {"M": 2.56, "X": -1.51, "Y": -0.63, "H": 0.39}, "Y's_neighbours_Å": "Ta 2.42, Ta 2.66, Ta 2.76, Ta 3.06", "other_bonds_changed": {"made": {"N–Ta": 1, "Ta–Cl(Y)": 2}, "parted": {"N–Ta(M)": 1, "N(X)–Ta": 1}}, "gap_at_Γ_eV": {"r²SCAN+rVV10": 1.55, "PBE0-D3(BJ)": 2.91}}, "atoms_about_M_in_the_products_Å": "Ta(M) 0.00 0.00 0.00; N 0.35 -0.80 1.66; N 0.80 -1.64 -0.76; N 1.53 1.27 0.10; N -1.63 1.10 0.85; N(X) -0.02 1.16 -2.07; Cl(Y) -2.01 -1.02 -0.89; H(H) 0.71 0.57 -2.51; N -1.95 -2.09 1.63; Ta -2.89 -0.43 1.54; Ta -2.79 1.63 -0.85; Ta 3.18 0.43 -0.92; N -1.08 3.15 -0.48; Ta 1.04 3.01 -1.23; N -0.55 -1.89 -3.06; Ta 1.36 -2.32 -2.71; N 2.64 1.97 -2.14; N 3.10 -1.13 -2.17; Ta -0.96 2.16 -3.53; N -4.34 0.38 0.32; N -3.76 0.48 -2.35; N 0.01 3.83 -2.74; Ta -0.50 -0.94 -4.75; N -3.27 -2.77 -2.33; N 1.70 -1.42 -4.38", "rates": {"25 °C": {"free_energy_of_reaction_eV": 2.08}, "400 °C": {"free_energy_of_reaction_eV": 2.72}, "900 °C": {"free_energy_of_reaction_eV": 3.54}}}}], "run_times": ["r²SCAN+rVV10 relaxation of the film alone, in VASP, 3 runs (112 atoms): 707 to 14,136 s each on 16 vCPUs (AMD EPYC, Intel Xeon).", "a search for the reaction's paths with the learned potential PET-MAD and D3(BJ), 3 runs (114 atoms): 8,885 to 10,091 s each on 8 vCPUs (AMD EPYC).", "r²SCAN+rVV10 search for the saddle and its two sides, in VASP, with the learned potential PET-MAD choosing the steps, 5 runs (114 atoms): 832 to 2,252 s each on 16 vCPUs (AMD EPYC, Intel Xeon).", "r²SCAN+rVV10 relaxation of the products, in VASP, with the learned potential PET-MAD choosing the steps, 8 runs (114 atoms): 542 to 1,375 s each on 16 vCPUs (AMD EPYC, Intel Xeon).", "single points in r²SCAN+rVV10, then rev-vdW-DF2, then r²SCAN, then PBE0-D3(BJ), in VASP, 11 runs (2 to 114 atoms): 176 to 9,126 s each on 16 vCPUs (AMD EPYC, Intel Xeon).", "r²SCAN+rVV10 vibrations of the reacting atoms, by finite differences, in VASP, 16 runs (112 to 114 atoms): 1,098 to 3,343 s each on 16 vCPUs (AMD EPYC, Intel Xeon).", "r²SCAN+rVV10 single points with no spin, opposed spins and as a triplet, in VASP, 8 runs (114 atoms): 1,445 to 3,170 s each on 16 vCPUs (AMD EPYC, Intel Xeon).", "r²SCAN+rVV10 relaxation of the film once the gas is taken out, in VASP, with the learned potential PET-MAD choosing the steps, 8 runs (112 atoms): 633 to 2,674 s each on 16 vCPUs (AMD EPYC, Intel Xeon).", "r²SCAN+rVV10 relaxation and vibrations of the free gas, in VASP (2 atoms): 303 s on 16 vCPUs (Intel Xeon)."]}